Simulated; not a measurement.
{"formula": "CuCo5Te8", "space_group": "F-43m", "property": "magnetic ground state among collinear orders", "method": {"name": "r²SCAN", "program": "dft", "known_error": "On metals of V to Ni other than oxides and halides in our tests, it told rightly whether a magnet has a net moment or is an antiferromagnet in 82 of 96, made strong magnets' net moments 14% too large on average, and gave moments to 13 of 22 that have no magnetic order. Its competing phases and elements may have used any of our builds. Put on one zero, their energies agreed within 0.13 meV per atom in nine of ten, but about one magnetic run in fifty ended in another state."}, "notes": ["The moments are spins alone, and a site's is that within a sphere whose radius is about 0.4 of its atom's shortest bond.", "A label such as Co1 counts that element's sites, in the structure's order.", "The values with spin–orbit coupling rest on a further run, with no atom moved and the spins started along c. All the others leave it out.", "The polarisation is averaged over about 0.1 eV.", "Moments that are too large can reverse the polarisation's sign, as they do in iron.", "In our tests r²SCAN made most magnetic metals' net moments too large, a few by over half. A weak moment can be several times too large, and even a large one may not be real.", "r²SCAN puts the magnetic metals Cr, Fe and Co too low in energy beside many of their compounds, so this crystal's energy above the hull may be too high."], "caution": "Some of these results are doubtful; see the notes after them.", "values": {"magnetic_order": "ferromagnetic", "kind_of_order_is_decided_in_this_method": true, "net_moment_μB_per_formula_unit": 1.99, "magnetisation_T": 0.076, "site_moments_μB": {"Co1": 1.81, "Co2": 0.08}, "spin_polarisation_at_fermi_level_percent": 40, "with_spin_orbit": {"sizes_of_spin_moments_μB": {"Co": {"from": 0.09, "to": 1.84}}, "net_spin_moment_μB_per_formula_unit": 2.19}, "without_it_on_the_same_k_points": {"sizes_of_spin_moments_μB": {"Co": {"from": 0.09, "to": 1.83}}, "net_spin_moment_μB_per_formula_unit": 2.17}, "list_of_orders": [{"order": "parallel spins", "energy_meV_per_magnetic_atom": 0}, {"order": "spins opposed in 1/4 of the Co1–Co1 pairs at 7.57 Å", "energy_meV_per_magnetic_atom": 20}, {"order": "spins opposed in 2/3 of the Co1–Co1 pairs at 7.57 Å", "energy_meV_per_magnetic_atom": 42}, {"order": "spins opposed in half of the Co1–Co1 pairs at 7.57 Å", "energy_meV_per_magnetic_atom": 53}]}, "structure": {"cell": {"a": 10.702}, "sites": [["Cu", "4a", 0, 0, 0], ["Co", "4c", 0.25, 0.25, 0.25], ["Co", "16e", 0.6255, 0.6255, 0.6255], ["Te", "16e", 0.386, 0.386, 0.386], ["Te", "16e", 0.8625, 0.8625, 0.8625]], "relaxed_in": "r²SCAN", "starting_structure": "a calculated one, made by putting other elements into a structure from the Materials Project or the Crystallography Open Database and relaxing it with the learned potential PET-OMat"}, "ground_state": {"method": "r²SCAN", "program": "dft", "energy_above_hull_meV_per_atom": 28}, "notes_on_the_results": {"notes": ["By their coarse meshes of k-points, the list's energies can be several meV off.", "This is the lowest state found from 14 collinear starts. The list's distances and energies, per magnetic atom, are from rougher runs with fewer k-points, on the structure relaxed from parallel spins. With the two compared states relaxed and with the full k-points, the best other state of short period (spins opposed in 2/3 of the pairs at 7.57 Å) lies 47 meV per magnetic atom higher. An order that turns over less often, as with two layers up and two down, or unevenly, as with one spin in four, lies closer to parallel spins, at +20 meV per magnetic atom with the full k-points, but isn't counted as the best other state. The list leaves out the state without moments, which lies at +429. The atoms that count as magnetic here are 1/5 of the Co.", "The minority spin has a gap of 0.06 eV, with the Fermi level within 0.05 eV of its lower edge."]}}